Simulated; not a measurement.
{"formula": "Sc5Mg5Ag2", "space_group": "C2/m", "property": "magnetic ground state among collinear orders", "method": {"name": "r²SCAN", "program": "dft", "known_error": "On metals with no moment on V to Ni or in an f shell in our tests, it told rightly whether a magnet has a net moment or is an antiferromagnet in 4 of 7, gave moments to 7 of 18 that have no magnetic order, and made weak magnets' moments several times too large. Its competing phases and elements may have used any of our builds. Put on one zero, their energies agreed within 0.13 meV per atom in nine of ten, but about one magnetic run in fifty ended in another state."}, "notes": ["The moments are spins alone, and a site's is that within a sphere whose radius is about 0.4 of its atom's shortest bond.", "A label such as Sc1 counts that element's sites, in the structure's order.", "The polarisation is averaged over about 0.1 eV."], "caution": "Some of these results are doubtful; see the notes after them.", "values": {"magnetic_order": "ferromagnetic", "kind_of_order_is_decided_in_this_method": true, "net_moment_μB_per_formula_unit": 1.57, "magnetisation_T": 0.068, "site_moments_μB": {"Sc1": 0.05, "Sc2": 0.2, "Sc3": 0.09, "Mg1": 0.05}, "spin_polarisation_at_fermi_level_percent": 17, "list_of_orders": [{"order": "parallel spins", "energy_meV_per_magnetic_atom": 0}, {"order": "spins opposed in all of the Sc2–Sc2 pairs at 10.66 Å", "energy_meV_per_magnetic_atom": 7.9}, {"order": "no moments", "energy_meV_per_magnetic_atom": 13.7}]}, "structure": {"cell": {"a": 8.652, "b": 4.988, "c": 12.818, "beta": 102.99}, "sites": [["Sc", "2a", 0, 0, 0], ["Sc", "4i", 0.1424, 0, 0.4268], ["Sc", "4i", 0.4006, 0, 0.1999], ["Mg", "2d", 0, 0.5, 0.5], ["Mg", "4i", 0.2255, 0, 0.6777], ["Mg", "4i", 0.3068, 0, 0.9212], ["Ag", "4i", 0.0719, 0, 0.2126]], "relaxed_in": "r²SCAN", "starting_structure": "a calculated one from the Alexandria database"}, "ground_state": {"method": "r²SCAN", "program": "dft", "energy_above_hull_meV_per_atom": 80}, "notes_on_the_results": {"notes": ["By their coarse meshes of k-points, the list's energies can be several meV off.", "The crystal's structure is within 0.1 Å of space group R-3m.", "DFT often gives a metal weak moments that the real one lacks, so this one's may not be real.", "This is the lowest state found from 13 collinear starts. The list's distances and energies, per magnetic atom, are from rougher runs with fewer k-points, on the structure relaxed from parallel spins. With the two compared states relaxed and with the full k-points, the best other state lies 5.9 meV per magnetic atom higher. Most of the moment lies outside the spheres of the atoms that count as magnetic, so these energies aren't couplings between those atoms' spins. The atoms that count as magnetic here are 2/5 of the Sc."]}}